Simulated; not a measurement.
{"formula": "Bi2MnInO6", "space_group": "P1", "property": "piezoelectric response", "method": {"name": "r²SCAN+U (U = 1.7 eV on Mn), from the Berry phases and stresses of strained cells, the Born charges and the vibrations at Γ, at 0 K, with those charges from Berry phases, and with the electronic permittivity in HSE06, in its magnetic order", "program": "dft", "known_error": "In our tests of r²SCAN on three crystals like wurtzite, d₃₃ was 2 to 20% from the measured one, and a soft crystal's coefficients, or those whose electrons' and atoms' parts largely cancel, can be much further off; none of those tests was on a magnet."}, "notes": ["Perturbation theory here doesn't take r²SCAN with spin, so the electronic permittivity, on which k² and g rest in part, is HSE06's. In our tests HSE06's electronic permittivity was 5% below the measured one in MnO, and 7 to 25% below PBEsol+U's in four oxides.", "The coefficients are the independent ones of one domain, in Voigt's notation, with x along a and y in the plane of a and b. e is for a held strain, and d for a free crystal. Both change sign in the inverted crystal.", "The values leave out spin–orbit coupling.", "The remaining notes are on the crystal's structure and ground state.", "In our tests on oxides, the gap in r²SCAN with a U missed measured ones by 0.5 eV on average, and was about as often too wide as too narrow.", "r²SCAN+U can choose the wrong magnetic order, or give one to a crystal that really has none."], "values": {"largest_longitudinal_e_C_per_m2": 3.58, "largest_longitudinal_d_pC_per_N": 31.4, "largest_shear_d_pC_per_N": 53.6, "size_of_hydrostatic_d_pC_per_N": 28.5, "largest_longitudinal_g_mV_m_per_N": 135, "largest_thickness_coupling_k2_percent": 23.8, "largest_shear_thickness_coupling_k2_percent": 26.5, "largest_clamped_film_e31f_C_per_m2": 3.22, "largest_harvesting_figure_GPa": 18.1, "e_C_per_m2": {"e11": 0.03, "e12": -2.71, "e13": -1.11, "e14": 0.03, "e15": -0.38, "e16": 1.55, "e21": 1.69, "e22": 1.67, "e23": 0.1, "e24": -0.04, "e25": -0.03, "e26": -0.38, "e31": 0.49, "e32": 0.22, "e33": 2.05, "e34": 0.09, "e35": -0.35, "e36": -0.18}, "d_pC_per_N": {"d11": 7.6, "d12": -23.8, "d13": -5.1, "d14": -7.2, "d15": -14.4, "d16": 32.2, "d21": 10.9, "d22": 13.1, "d23": -13.8, "d24": 3.2, "d25": 3.0, "d26": -11.8, "d31": -6.7, "d32": -6.5, "d33": 29.1, "d34": 7.3, "d35": -8.2, "d36": -1.0}}, "structure": {"cell": {"a": 5.511, "b": 5.68, "c": 5.847, "alpha": 118.57, "beta": 117.42, "gamma": 90.43}, "sites": [["Bi", "1a", 0, 0, 0], ["Bi", "1a", 0.4708, 0.4914, 0.9851], ["Mn", "1a", 0.708, 0.1394, 0.4136], ["In", "1a", 0.2056, 0.6583, 0.4309], ["O", "1a", 0.0424, 0.361, 0.9228], ["O", "1a", 0.3578, 0.8287, 0.894], ["O", "1a", 0.406, 0.3108, 0.4162], ["O", "1a", 0.5376, 0.8396, 0.4228], ["O", "1a", 0.8498, 0.3439, 0.2939], ["O", "1a", 0.9286, 0.8873, 0.3075]], "relaxed_in": "r²SCAN+U (U = 1.7 eV on Mn)", "starting_structure": "a calculated one from the Alexandria database"}, "ground_state": {"method": "r²SCAN+U", "program": "dft", "energy_above_hull_meV_per_atom": 49, "magnetic_order": "ferromagnetic"}, "notes_on_the_results": {"notes": ["Elastic constants, with the atoms free and no field: C₁₁ = 197, C₁₂ = 71.6, C₁₃ = 82.8, C₂₂ = 153, C₂₃ = 61.6, C₃₃ = 108, C₄₄ = 55.1, C₅₅ = 46.2 and C₆₆ = 58.5 GPa, among others.", "The longitudinal e is largest in size along (x, y, z) = (−0.63, 0.78, 0.00), at +3.58 C/m². Of that, −0.08 comes from the electrons with the atoms held, and +3.66 from the atoms' shifts.", "A plate's most nearly longitudinal thickness vibration has a coupling k² of up to 23.8%, with the plate's normal along (x, y, z) = (−0.51, 0.85, 0.15). Along it, the static permittivity with the cell held is 30.2, and the stiffness against stretching is 139 GPa. A shear thickness vibration's k² is up to 26.5%, with the normal along (x, y, z) = (0.26, −0.55, 0.79). Its motion is along (x, y, z) = (−0.55, 0.51, 0.66), with an e of 1.46 C/m² in size and a stiffness at zero field of 29.7 GPa. The static permittivity along that normal is 22.6.", "In a film that its substrate holds in the plane, the transverse coefficient e₃₁,f, which is the charge on its faces for a stretch in the plane, is up to 3.22 C/m² in size, with the film's normal along (x, y, z) = (0.98, 0.16, −0.09). With that normal, e₃₁,f is −3.22 C/m² for a stretch along (x, y, z) = (−0.17, 0.98, −0.12), against −1.49 for one across that. Of the −3.22, −0.24 comes from the electrons with the atoms held, and −2.98 from the atoms' shifts, to which the vibration at 61 cm⁻¹ (72% Bi and 19% O, by kinetic energy) gives −2.11. The harvesting figure e₃₁,f²/ε is up to 18.1 GPa, with the normal along (x, y, z) = (0.98, 0.16, −0.12), where the film's relative permittivity is 64.6.", "In size, the largest longitudinal d is 31.4 pC/N, along (x, y, z) = (−0.61, 0.79, −0.08). The largest voltage coefficient g of a plate with electrodes on its faces, which is d over the free crystal's permittivity, both along its normal, is 135 mV m/N, along (x, y, z) = (−0.01, 0.00, 1.00). The largest shear coefficient of any cut is 53.6 pC/N in size, with the field along (x, y, z) = (0.33, −0.59, 0.74), and the shear in a plane that contains the field. The hydrostatic coefficient, which is the polarisation that an equal pressure on all sides gives, is 28.5 pC/N in size.", "For comparison, the crystal was relaxed again and calculated wholly in PBEsol, with a U of 3.9 eV on Mn. Its volume there is 1.3% smaller. Its gap on the k-mesh is then 0.96 eV. That gives a largest longitudinal e of 2.76 C/m² and d of 38.9 pC/N. That relaxation, and any run in PBEsol with phonons or Berry phases, count in this record's times, but not in its values.", "The remaining notes are on the crystal's structure and ground state.", "The gap depends on the magnetic order: on the k-points of the final runs in r²SCAN+U, an order with opposed spins at +2.1 meV per Mn has a gap about 0.3 eV wider than the given order's."]}, "run_times": {"this_property": ["r²SCAN+U finite-difference Γ-point phonons with their ground state (10 atoms, 210 k-points, spin-polarised): 17 min on 16 vCPUs (Intel Xeon).", "r²SCAN+U single point with Berry-phase polarisation, 74 runs (10 atoms, spin-polarised): from 12 s (6×6×6 k-mesh) to 54 s (7×7×7 k-mesh) on 16 vCPUs, summing to 31 min.", "HSE06 single point (10 atoms, 4×4×4 k-mesh, spin-polarised): 1.8 min on 16 vCPUs (AMD EPYC).", "HSE06 DFPT permittivity and Born charges with their ground state (10 atoms, 4×4×4 k-mesh, further k-points of its own for the field's response, spin-polarised): 5.7 min on 32 vCPUs (Intel Xeon).", "PBEsol+U single point, 4 runs (10 atoms, spin-polarised): from 14 s (48 k-points, light settings) to 28 s (4×4×4 k-mesh) on 4 vCPUs (Intel Xeon), summing to 77 s.", "PBEsol+U single point, 2 runs (10 atoms, spin-polarised): 11 s (7×7×7 k-mesh) and 29 s (384 k-points) on 16 vCPUs.", "PBEsol+U search for the lowest filling of the orbitals, 2 runs (10 atoms, 3×3×3 k-mesh, spin-polarised, light settings): 12 to 13 s each on 4 vCPUs (Intel Xeon).", "PBEsol+U relaxation, 2 runs (10 atoms, spin-polarised): 8 s (150 k-points, 2 steps) and 10 s (4×4×4 k-mesh, 7 steps) on 16 vCPUs (AMD EPYC).", "PBEsol+U single point with band energies, 3 runs (10 atoms, 7×7×7 k-mesh, spin-polarised): from 13 s (bands at 23 k-points) to 58 s (bands at 487 k-points) on 16 vCPUs, summing to 85 s.", "PBEsol+U DFPT Γ-point phonons, permittivity and Born charges with their ground state (10 atoms, 210 k-points, further k-points of its own for the field's response, spin-polarised): 2.2 min on 16 vCPUs (AMD EPYC).", "PBEsol+U single point with Berry-phase polarisation, 13 runs (10 atoms, 6×6×6 k-mesh, spin-polarised): 10 to 21 s each on 16 vCPUs, summing to 3.2 min.", "Together these used 19 vCPU-hours."]}}